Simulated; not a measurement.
{"formula": "Cs3BiPa2O9", "space_group": "P-3m1", "property": "Bader charges", "method": {"name": "r²SCAN, with Bader's analysis of the density", "program": "our DFT code", "known_error": "In our tests on over 100 crystals, our DFT code's and VASP's mean charges of an element differed by 0.01 e in the median, and by about 0.3 e at most, in perchlorates, where our DFT code's match a calculation with all the electrons."}, "notes": ["Sites are numbered by element in the order of the structure's list, and are given only where an element's atoms differ by 0.05 e or more.", "A Bader charge is not an oxidation state: in a salt it's usually smaller, and in an alloy it also counts how the atoms share the space.", "Our own script averages the atoms' charges, and gives any maximum of the density on a bond between two like atoms of a non-metal or metalloid to those atoms.", "The values leave out spin–orbit coupling.", "The remaining notes are on the crystal's structure and ground state.", "Few compounds of Pa have been made, so a missing competing phase is likelier than usual.", "Where empty 5f levels set the gap, that in r²SCAN can be far narrower than a hybrid functional's, and we haven't tested it against measurement.", "With spin–orbit coupling a gap in r²SCAN is usually too narrow, so it needn't be nearer the real one than the gap without."], "structure": {"cell": {"a": 6.197, "c": 7.592}, "sites": [["Cs", "1a", 0, 0, 0], ["Cs", "2d", "1/3", "2/3", 0.3351], ["Bi", "1b", 0, 0, 0.5], ["Pa", "2d", "1/3", "2/3", 0.829], ["O", "3e", 0.5, 0, 0], ["O", "6i", 0.1651, 0.8349, 0.6651]], "relaxed_in": "r²SCAN", "starting_structure": "a calculated one from the Alexandria database"}, "values": {"mean_charges_e": {"Cs": 0.83, "Bi": 2.5, "Pa": 2.95, "O": -1.21}, "charges_of_unlike_sites_e": {"O1": -1.24, "O2": -1.19}, "mean_basin_volumes_Å3": {"Cs": 27.3, "Bi": 13.4, "Pa": 15.7, "O": 14.0}}, "ground_state": {"method": "r²SCAN", "program": "our DFT code", "energy_above_hull_meV_per_atom": 18, "magnetic_order": "none"}, "run_times": {"this_property": ["Our DFT code, r²SCAN single point with Bader charges (15 atoms, 144 k-points): 30 s on 4 vCPUs (Intel Xeon)."]}}